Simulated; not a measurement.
{"material": "amorphous Y₆₄Zr₃₆ oxide", "family": "amorphous high-κ oxides", "design": {"base": "Y", "second": "Zr", "second_percent": 36, "third": null, "third_percent": 0, "fourth": null, "fourth_percent": 0, "nitrogen": 0}, "nominal_atomic_percent": {"O": 62.69, "Y": 23.88, "Zr": 13.43}, "method": "One cell of this glass, which learned potentials quenched from the melt and DFT then relaxed. One cell's values scatter about the glass's. Springs kept the hot anions from pairing. So fast a quench leaves more disorder than a real glass has, and the composition may really crystallise or unmix. VASP then calculated the cells in r²SCAN+rVV10 at one k-point, without spin. A cell counts as relaxed if no force is over 0.15 eV/Å. A learned potential proposes how the ions follow a strain or a field, and directions in which it slides are pinned. That can leave one cell's modulus a fifth too high. The moduli are Voigt's averages, an upper bound. Neighbours are counted within 1.32 times the cation's usual distance to its three nearest anions, and their means are over the cations. The mean bond length averages each kind of bond's median. The formation energy is from the elements' crystals and molecules, whose runs had their own cutoff and k-meshes, with no correction. The electrons' responses are plain r²SCAN's. The spectrum is of independent electrons on a finer mesh, with the empty bands raised by HSE06's shift. Tauc's line is fitted where α is 30,000 to 200,000 per cm, and no gap is given where it ends well below the cells' lowest transitions. The index is at 633 nm, from ε∞ in a finite field, with that spectrum's dispersion.", "check_against_measurements": {"summary": "Against measurements on dense films and bulk glasses of oxides and oxynitrides, this method's mean error, and its root-mean-square error in a change, were: density 1% low and 5% (45 cases); Young's modulus 18% low and 21% (29 cases); index 1% high and 3% (34 cases); dielectric constant κ 3% low and 37% (76 cases); Tauc gap 13% low and 23% (31 cases, and 1 with no value). Over amorphous materials of all sorts, they were 1% high and 2% for 50 bond lengths, and 1% high and 13% for 53 coordination numbers. No formation energy or thermal conductivity was compared.", "properties": {"density": {"bar": "met", "least_change_taken_as_resolved": "12%"}, "Young's modulus": {"bar": "missed, with an error in a change of 21% (23% among films), against a bar of 11% and 64% for predicting no change", "least_change_taken_as_resolved": "26%"}, "refractive index": {"bar": "missed, with an error in a change of 4.1% among films, against a bar of 3.5% and 19% for predicting no change", "least_change_taken_as_resolved": "7%"}, "dielectric constant κ": {"bar": "missed, with an error in a change of 37% (45% among films), against a bar of 15% and 90% for predicting no change", "least_change_taken_as_resolved": "57%"}, "Tauc gap": {"bar": "missed, with an error in a change of 23%, against a bar of 9% and 39% for predicting no change", "least_change_taken_as_resolved": "26%"}, "mean bond length": {"bar": "missed, with an error in a change of 2.7% among films, against a bar of 2% and 22% for predicting no change", "least_change_taken_as_resolved": "4%"}, "mean coordination number": {"bar": "missed, with an error in a change of 13% (15% among films), against a bar of 10% and 69% for predicting no change", "least_change_taken_as_resolved": "17%"}}}, "known_limit": "In the comparison with measurements, five of nine films with much La or Zr had a calculated κ of 1.6 to 1.8 times the measured one, though two of LaLuO₃ had a third too little. So a rise in κ that comes from adding either may not be real.", "atoms_in_the_cell": {"O": 62, "Y": 24, "Zr": 13}, "density_g_per_cm3": 5.33, "youngs_modulus_gpa": 115.484, "mean_coordination": 6.297, "mean_bond_length_angstrom": 2.229, "formation_energy_ev_per_atom": -3.789, "static_dielectric_constant": 20.902, "refractive_index": 2.066, "tauc_gap_ev": 5.369, "bulk_modulus_gpa": 121.842, "shear_modulus_gpa": 43.026, "electronic_dielectric_constant": 4.14, "hse06_gap_between_levels_at_gamma_ev": 5.092, "failures": [], "structure_from_the_learned_potential": {"cubic_cell_side_angstrom": 11.042, "positions_angstrom": {"O": [[10.605, 4.687, 3.323], [9.056, 10.456, 2.02], [10.093, 0.362, 4.821], [1.742, 1.232, 7.576], [8.676, 2.881, 4.169], [6.258, 7.63, 5.346], [4.727, 9.01, 10.79], [5.802, 5.203, 7.577], [2.347, 5.863, 3.352], [1.759, 9.592, 8.853], [5.651, 9.635, 2.503], [0.641, 0.063, 2.219], [10.623, 3.225, 6.289], [9.093, 5.321, 0.942], [1.055, 9.242, 5.71], [3.949, 7.052, 8.788], [9.402, 7.668, 8.544], [2.455, 4.327, 8.472], [2.115, 0.437, 5.137], [1.12, 7.132, 7.64], [7.589, 2.785, 9.712], [0.673, 5.397, 5.602], [2.438, 3.092, 5.692], [5.62, 1.497, 3.698], [1.823, 9.106, 0.547], [10.767, 3.364, 9.308], [10.226, 10.669, 10.324], [4.579, 10.662, 8.631], [10.283, 2.149, 0.794], [7.569, 2.236, 6.762], [10.328, 0.405, 7.399], [1.884, 1.324, 10.566], [5.068, 4.411, 0.064], [3.271, 6.584, 0.383], [0.058, 6.062, 10.064], [7.234, 7.943, 10.514], [5.066, 2.914, 5.733], [3.023, 8.685, 3.703], [9.751, 8.026, 0.689], [8.181, 7.783, 2.923], [4.557, 0.234, 5.888], [9.102, 9.191, 6.378], [9.294, 6.646, 4.831], [3.829, 8.574, 6.215], [2.095, 3.855, 0.801], [3.675, 5.809, 5.991], [3.237, 3.176, 3.151], [4.788, 2.892, 8.439], [7.378, 4.861, 5.243], [4.19, 1.375, 0.374], [6.901, 10.7, 11.003], [3.276, 0.318, 2.918], [0.705, 2.304, 3.695], [5.477, 6.804, 1.871], [6.442, 8.085, 8.014], [7.478, 5.422, 9.779], [7.41, 10.585, 4.964], [7.339, 10.901, 8.165], [9.004, 5.105, 7.342], [0.08, 8.649, 3.088], [6.182, 4.306, 2.826], [7.519, 1.992, 1.475]], "Y": [[10.994, 4.139, 0.244], [3.453, 3.107, 10.157], [9.761, 1.506, 2.828], [0.345, 4.968, 7.877], [10.09, 6.687, 2.597], [0.291, 1.305, 9.199], [1.993, 7.366, 9.75], [2.025, 1.763, 1.729], [9.256, 9.347, 4.197], [7.425, 8.976, 1.33], [5.66, 0.701, 1.703], [3.817, 8.297, 1.684], [2.021, 7.21, 5.391], [3.131, 10.585, 10.336], [3.854, 4.97, 1.903], [5.407, 9.636, 4.69], [2.821, 10.359, 7.014], [8.159, 7.224, 6.764], [6.748, 6.352, 3.67], [5.362, 6.549, 10.379], [8.51, 1.091, 10.772], [10.921, 9.012, 7.661], [7.194, 4.001, 0.636], [5.658, 1.255, 7.456]], "Zr": [[3.813, 4.065, 7.002], [7.413, 4.068, 8.129], [10.873, 9.733, 0.937], [9.51, 4.576, 5.169], [3.713, 1.699, 4.533], [6.702, 3.093, 4.377], [1.473, 4.216, 4.121], [6.225, 9.582, 9.373], [9.053, 6.753, 10.256], [8.514, 0.283, 6.5], [4.905, 7.11, 7.032], [0.529, 1.53, 5.914], [1.615, 10.062, 3.755]]}}, "structure_relaxed_by_dft": {"cubic_cell_side_angstrom": 11.034, "positions_angstrom": {"O": [[10.608, 4.674, 3.3], [9.057, 10.45, 2.017], [10.073, 0.371, 4.823], [1.746, 1.227, 7.576], [8.676, 2.883, 4.164], [6.253, 7.619, 5.339], [4.723, 9.0, 10.776], [5.782, 5.188, 7.565], [2.324, 5.879, 3.336], [1.766, 9.574, 8.851], [5.643, 9.62, 2.496], [0.635, 0.078, 2.23], [10.593, 3.206, 6.309], [9.077, 5.321, 0.94], [1.041, 9.24, 5.703], [3.952, 7.048, 8.776], [9.408, 7.647, 8.533], [2.442, 4.338, 8.47], [2.117, 0.432, 5.133], [1.119, 7.134, 7.624], [7.581, 2.77, 9.695], [0.654, 5.374, 5.602], [2.413, 3.076, 5.694], [5.624, 1.497, 3.698], [1.833, 9.121, 0.568], [10.74, 3.372, 9.304], [10.233, 10.654, 10.314], [4.575, 10.66, 8.625], [10.29, 2.141, 0.782], [7.549, 2.244, 6.732], [10.329, 0.393, 7.396], [1.891, 1.337, 10.543], [5.065, 4.401, 0.064], [3.268, 6.576, 0.38], [0.065, 6.058, 10.065], [7.239, 7.936, 10.5], [5.044, 2.913, 5.734], [3.042, 8.683, 3.711], [9.749, 8.022, 0.685], [8.191, 7.786, 2.922], [4.55, 0.234, 5.888], [9.093, 9.187, 6.374], [9.299, 6.639, 4.814], [3.819, 8.566, 6.214], [2.089, 3.857, 0.807], [3.658, 5.799, 5.976], [3.233, 3.184, 3.153], [4.778, 2.884, 8.433], [7.381, 4.865, 5.245], [4.175, 1.387, 0.397], [6.888, 10.69, 10.998], [3.277, 0.312, 2.912], [0.71, 2.3, 3.701], [5.486, 6.797, 1.856], [6.438, 8.07, 8.003], [7.47, 5.413, 9.764], [7.394, 10.566, 4.968], [7.347, 10.905, 8.172], [8.994, 5.098, 7.332], [0.089, 8.646, 3.076], [6.173, 4.297, 2.83], [7.53, 1.982, 1.472]], "Y": [[10.983, 4.142, 0.253], [3.443, 3.11, 10.149], [9.751, 1.509, 2.819], [0.327, 4.977, 7.879], [10.105, 6.685, 2.594], [0.285, 1.317, 9.193], [1.999, 7.352, 9.733], [2.025, 1.764, 1.722], [9.254, 9.343, 4.201], [7.426, 8.972, 1.331], [5.658, 0.7, 1.709], [3.813, 8.29, 1.682], [1.999, 7.205, 5.397], [3.132, 10.578, 10.329], [3.858, 4.968, 1.903], [5.38, 9.62, 4.679], [2.821, 10.347, 7.011], [8.156, 7.218, 6.755], [6.757, 6.345, 3.659], [5.357, 6.54, 10.369], [8.499, 1.077, 10.75], [10.904, 9.025, 7.669], [7.187, 3.99, 0.638], [5.654, 1.247, 7.453]], "Zr": [[3.799, 4.059, 6.999], [7.401, 4.061, 8.122], [10.868, 9.726, 0.949], [9.515, 4.561, 5.168], [3.712, 1.698, 4.526], [6.702, 3.092, 4.402], [1.477, 4.216, 4.109], [6.226, 9.574, 9.358], [9.042, 6.742, 10.254], [8.513, 0.298, 6.482], [4.9, 7.096, 7.014], [0.539, 1.539, 5.909], [1.624, 10.051, 3.746]]}}, "run_times": ["melt and quench on the learned potential PET-MAD-S 1.6 (with VASP's single points, to correct its pressure), 6 runs (99 to 102 atoms): 6,467 to 18,135 s each on 4 vCPUs (AMD EPYC).", "r²SCAN+rVV10 relaxation in VASP, 6 runs (99 to 102 atoms): 412 to 1,031 s each on 16 vCPUs (AMD EPYC, Intel Xeon).", "r²SCAN response to a field in VASP, 4 runs (99 to 102 atoms): 1,726 to 3,500 s each on 16 vCPUs (AMD EPYC).", "r²SCAN+rVV10 force constants in VASP, 4 runs (99 to 102 atoms): 616 to 1,009 s each on 16 vCPUs (AMD EPYC).", "r²SCAN+rVV10 elastic constants in VASP, 5 runs (99 to 102 atoms): 948 to 1,249 s each on 16 vCPUs (AMD EPYC).", "HSE06 levels in VASP, 4 runs (99 to 102 atoms): 223 to 540 s each on 16 vCPUs (AMD EPYC, Intel Xeon).", "r²SCAN optical spectrum in VASP, 4 runs (99 to 102 atoms): 659 to 1,507 s each on 16 vCPUs (AMD EPYC).", "r²SCAN+rVV10 elastic constants in VASP, with no result: 1,279 s on 16 vCPUs (AMD EPYC)."]}